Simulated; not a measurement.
{"series": "Guests making the same hops into vacancies of amorphous ZrB₂: hop 3, between sites of Zr", "what_changes": "the guest", "about": "These values are gathered from the members' own records, and the series may have further members that aren't given here. A pair of members is compared in the methods that have both. The methods disagree on it if two put it in opposite orders, each by more than any stated margin, and it's otherwise too close to tell if one is within that margin. Signs are counted likewise. A percentage is null where the mean size is within the margin. Agreement between methods doesn't show that they're right.", "quantities": [{"quantity": "the energy of putting the guest on that site, against both elements, in eV", "methods_and_checks": ["Plane-wave PAW DFT, on paths that a learned potential proposed, in cells of 100 to 120 atoms that learned potentials quenched. The other methods are single points on them, and PBEsol's and RPBE's are scaled to their own volumes. This sort of host hasn't been checked. In metallic glasses, changes between guests in the main method's mean activation over the host's own atom missed those in measured activation energies of diffusion by 105% of their size. Sites differ, and one guest's barriers in one host scatter by a median 60% of their mean."], "members": [{"member": "Li", "r²SCAN": 1.77, "PBEsol": 1.91, "RPBE": 1.73}, {"member": "Be", "r²SCAN": 2.65, "PBEsol": 2.57, "RPBE": 2.46}, {"member": "B", "note": "With no vacancy beside it, the guest slid 1.2 Å off the site.", "r²SCAN": 3.74, "PBEsol": 3.85, "RPBE": 3.59}, {"member": "Na", "r²SCAN": 3.2, "PBEsol": 3.51, "RPBE": 3.37}, {"member": "Mg", "r²SCAN": 1.9, "PBEsol": 1.99, "RPBE": 1.89}, {"member": "Si", "r²SCAN": 3.12, "PBEsol": 2.87, "RPBE": 2.89}, {"member": "P", "r²SCAN": 3.0, "PBEsol": 2.94, "RPBE": 2.9}, {"member": "K", "r²SCAN": 5.97, "PBEsol": 6.09, "RPBE": 6.2}, {"member": "Ti", "r²SCAN": -0.19, "PBEsol": -0.19, "RPBE": -0.17}, {"member": "V", "PBEsol": 0.48, "RPBE": 0.45}, {"member": "Cr"}, {"member": "Mn"}, {"member": "Fe"}, {"member": "Co"}, {"member": "Ni"}, {"member": "Cu", "r²SCAN": 2.38, "PBEsol": 2.33, "RPBE": 2.24}, {"member": "Zn", "r²SCAN": 2.64, "PBEsol": 2.6, "RPBE": 2.54}, {"member": "Ga", "r²SCAN": 2.91, "PBEsol": 2.8, "RPBE": 2.78}, {"member": "Ge", "r²SCAN": 3.48, "PBEsol": 3.26, "RPBE": 3.25}, {"member": "Y", "r²SCAN": 1.29, "PBEsol": 1.28, "RPBE": 1.29}, {"member": "Nb", "r²SCAN": 0.14, "PBEsol": 0.12, "RPBE": 0.1}, {"member": "Mo", "r²SCAN": 0.73, "PBEsol": 0.6, "RPBE": 0.61}, {"member": "Ru", "r²SCAN": 1.02, "PBEsol": 0.95, "RPBE": 0.91}, {"member": "Rh", "r²SCAN": 0.9, "PBEsol": 0.86, "RPBE": 0.81}, {"member": "Pd", "r²SCAN": 1.54, "PBEsol": 1.44, "RPBE": 1.43}, {"member": "Ag", "r²SCAN": 3.2, "PBEsol": 3.04, "RPBE": 3.07}, {"member": "In", "r²SCAN": 3.58, "PBEsol": 3.56, "RPBE": 3.64}, {"member": "Sn", "r²SCAN": 3.92, "PBEsol": 3.81, "RPBE": 3.81}, {"member": "Sb", "r²SCAN": 4.46, "PBEsol": 4.23, "RPBE": 4.26}, {"member": "La", "r²SCAN": 3.36, "PBEsol": 3.33, "RPBE": 3.24}, {"member": "Hf", "r²SCAN": -0.03, "PBEsol": -0.02, "RPBE": 0.02}, {"member": "Ta", "r²SCAN": 0.21, "PBEsol": 0.17, "RPBE": 0.17}, {"member": "Re", "r²SCAN": 1.13, "PBEsol": 1.01, "RPBE": 1.03}, {"member": "Ir", "r²SCAN": 1.02, "PBEsol": 0.98, "RPBE": 0.94}, {"member": "Pt", "r²SCAN": 1.23, "PBEsol": 1.21, "RPBE": 1.17}, {"member": "Au", "r²SCAN": 2.89, "PBEsol": 2.73, "RPBE": 2.76}, {"member": "Bi", "r²SCAN": 5.44, "PBEsol": 5.18, "RPBE": 5.22}]}, {"quantity": "the guest's binding to the vacancy, positive where they attract, in eV", "methods_and_checks": ["Plane-wave PAW DFT, on paths that a learned potential proposed, in cells of 100 to 120 atoms that learned potentials quenched. The other methods are single points on them, and PBEsol's and RPBE's are scaled to their own volumes. This sort of host hasn't been checked. In metallic glasses, changes between guests in the main method's mean activation over the host's own atom missed those in measured activation energies of diffusion by 105% of their size. Sites differ, and one guest's barriers in one host scatter by a median 60% of their mean."], "members": [{"member": "Li", "r²SCAN": -0.01, "PBEsol": -0.01, "RPBE": 0.0}, {"member": "Be", "note": "Its record lists a doubt.", "r²SCAN": 0.38, "PBEsol": 0.19, "RPBE": 0.28}, {"member": "B", "note": "The pair falls from its start with hardly any barrier, so that is no resting place."}, {"member": "Na", "r²SCAN": 0.06, "PBEsol": 0.04, "RPBE": 0.08}, {"member": "Mg", "r²SCAN": 0.1, "PBEsol": 0.08, "RPBE": 0.1}, {"member": "Si", "r²SCAN": 0.48, "PBEsol": 0.46, "RPBE": 0.44}, {"member": "P", "note": "Its record lists a doubt.", "r²SCAN": 0.47, "PBEsol": 0.49, "RPBE": 0.48}, {"member": "K", "r²SCAN": 0.49, "PBEsol": 0.58, "RPBE": 0.55}, {"member": "Ti", "r²SCAN": -0.12, "PBEsol": -0.1, "RPBE": -0.11}, {"member": "V", "r²SCAN": -0.09, "PBEsol": -0.05, "RPBE": -0.09}, {"member": "Cr"}, {"member": "Mn"}, {"member": "Fe"}, {"member": "Co"}, {"member": "Ni"}, {"member": "Cu", "r²SCAN": 0.21, "PBEsol": 0.17, "RPBE": 0.21}, {"member": "Zn", "note": "Its record lists a doubt.", "r²SCAN": 0.41, "PBEsol": 0.23, "RPBE": 0.33}, {"member": "Ga", "note": "The guest's places with and without the vacancy are 1.2 Å apart, so the difference between two sites might count as binding."}, {"member": "Ge", "r²SCAN": 0.42, "PBEsol": 0.42, "RPBE": 0.4}, {"member": "Y", "r²SCAN": 0.16, "PBEsol": 0.13, "RPBE": 0.16}, {"member": "Nb", "r²SCAN": -0.08, "PBEsol": -0.05, "RPBE": -0.07}, {"member": "Mo", "r²SCAN": -0.08, "PBEsol": -0.04, "RPBE": -0.07}, {"member": "Ru", "r²SCAN": 0.01, "PBEsol": 0.05, "RPBE": 0.02}, {"member": "Rh", "r²SCAN": 0.06, "PBEsol": 0.09, "RPBE": 0.07}, {"member": "Pd", "note": "Its record lists a doubt.", "r²SCAN": 0.17, "PBEsol": 0.19, "RPBE": 0.19}, {"member": "Ag", "note": "Its record lists a doubt.", "r²SCAN": 0.31, "PBEsol": 0.28, "RPBE": 0.3}, {"member": "In", "r²SCAN": 0.41, "PBEsol": 0.38, "RPBE": 0.39}, {"member": "Sn", "r²SCAN": 0.49, "PBEsol": 0.45, "RPBE": 0.46}, {"member": "Sb", "r²SCAN": 0.77, "PBEsol": 0.72, "RPBE": 0.72}, {"member": "La", "r²SCAN": 0.75, "PBEsol": 0.85, "RPBE": 0.72}, {"member": "Hf", "r²SCAN": -0.03, "PBEsol": -0.02, "RPBE": -0.02}, {"member": "Ta", "r²SCAN": -0.07, "PBEsol": -0.04, "RPBE": -0.06}, {"member": "Re", "r²SCAN": 0.02, "PBEsol": 0.07, "RPBE": 0.03}, {"member": "Ir", "r²SCAN": 0.14, "PBEsol": 0.16, "RPBE": 0.15}, {"member": "Pt", "note": "Its record lists a doubt.", "r²SCAN": 0.26, "PBEsol": 0.3, "RPBE": 0.28}, {"member": "Au", "r²SCAN": 0.46, "PBEsol": 0.42, "RPBE": 0.46}, {"member": "Bi", "r²SCAN": 0.77, "PBEsol": 0.74, "RPBE": 0.74}]}, {"quantity": "the hop's barrier, in eV", "methods_and_checks": ["Plane-wave PAW DFT, on paths that a learned potential proposed, in cells of 100 to 120 atoms that learned potentials quenched. The other methods are single points on them, and PBEsol's and RPBE's are scaled to their own volumes. This sort of host hasn't been checked. In metallic glasses, changes between guests in the main method's mean activation over the host's own atom missed those in measured activation energies of diffusion by 105% of their size. Sites differ, and one guest's barriers in one host scatter by a median 60% of their mean."], "members": [{"member": "Li", "r²SCAN": 0.31, "PBEsol": 0.41, "RPBE": 0.32}, {"member": "Be", "note": "Its record lists a doubt.", "r²SCAN": 0.45, "PBEsol": 0.49, "RPBE": 0.46}, {"member": "B", "note": "The guest hardly rests at its start, as its path rises by under 0.05 eV, on the band or in the single points."}, {"member": "Na", "r²SCAN": 0.42, "PBEsol": 0.44, "RPBE": 0.4}, {"member": "Mg", "r²SCAN": 0.43, "PBEsol": 0.54, "RPBE": 0.47}, {"member": "Si", "note": "From both sites the guest relaxed to within 1 Å of one place, so it makes no hop between them."}, {"member": "P", "note": "Its record lists a doubt.", "r²SCAN": 0.28, "PBEsol": 0.3, "RPBE": 0.32}, {"member": "K", "r²SCAN": 0.12, "PBEsol": 0.14, "RPBE": 0.12}, {"member": "Ti", "r²SCAN": 1.41, "PBEsol": 1.62, "RPBE": 1.43}, {"member": "V", "r²SCAN": 1.55, "PBEsol": 1.94, "RPBE": 1.66}, {"member": "Cr"}, {"member": "Mn"}, {"member": "Fe"}, {"member": "Co"}, {"member": "Ni"}, {"member": "Cu", "r²SCAN": 0.6, "PBEsol": 0.72, "RPBE": 0.59}, {"member": "Zn", "note": "From both sites the guest relaxed to within 1 Å of one place, so it makes no hop between them."}, {"member": "Ga", "note": "From both sites the guest relaxed to within 1 Å of one place, so it makes no hop between them."}, {"member": "Ge", "note": "From both sites the guest relaxed to within 1 Å of one place, so it makes no hop between them."}, {"member": "Y", "r²SCAN": 0.78, "PBEsol": 0.9, "RPBE": 0.82}, {"member": "Zr", "r²SCAN": 1.54, "PBEsol": 1.71, "RPBE": 1.58}, {"member": "Nb", "r²SCAN": 2.12, "PBEsol": 2.32, "RPBE": 2.14}, {"member": "Mo", "r²SCAN": 2.41, "PBEsol": 2.61, "RPBE": 2.38}, {"member": "Ru", "r²SCAN": 2.0, "PBEsol": 2.26, "RPBE": 1.96}, {"member": "Rh", "r²SCAN": 1.35, "PBEsol": 1.56, "RPBE": 1.32}, {"member": "Pd", "note": "Its record lists a doubt.", "r²SCAN": 0.64, "PBEsol": 0.83, "RPBE": 0.65}, {"member": "Ag", "note": "Its record lists a doubt.", "r²SCAN": 0.2, "PBEsol": 0.34, "RPBE": 0.23}, {"member": "In", "r²SCAN": 0.1, "PBEsol": 0.2, "RPBE": 0.13}, {"member": "Sn", "r²SCAN": 0.28, "PBEsol": 0.36, "RPBE": 0.33}, {"member": "Sb", "r²SCAN": 0.81, "PBEsol": 0.84, "RPBE": 0.83}, {"member": "La", "r²SCAN": 0.28, "PBEsol": 0.39, "RPBE": 0.36}, {"member": "Hf", "r²SCAN": 1.7, "PBEsol": 1.86, "RPBE": 1.71}, {"member": "Ta", "r²SCAN": 2.35, "PBEsol": 2.51, "RPBE": 2.33}, {"member": "Re", "r²SCAN": 2.68, "PBEsol": 2.91, "RPBE": 2.61}, {"member": "Ir", "r²SCAN": 1.64, "PBEsol": 1.87, "RPBE": 1.59}, {"member": "Pt", "note": "Its record lists a doubt.", "r²SCAN": 0.99, "PBEsol": 1.14, "RPBE": 0.97}, {"member": "Au", "note": "From both sites the guest relaxed to within 1 Å of one place, so it makes no hop between them."}, {"member": "Bi", "r²SCAN": 0.84, "PBEsol": 0.86, "RPBE": 0.85}]}, {"quantity": "the energy of forming the vacancy beside the guest and making the hop, over that for the host's own atom, in eV", "methods_and_checks": ["Plane-wave PAW DFT, on paths that a learned potential proposed, in cells of 100 to 120 atoms that learned potentials quenched. The other methods are single points on them, and PBEsol's and RPBE's are scaled to their own volumes. This sort of host hasn't been checked. In metallic glasses, changes between guests in the main method's mean activation over the host's own atom missed those in measured activation energies of diffusion by 105% of their size. Sites differ, and one guest's barriers in one host scatter by a median 60% of their mean."], "members": [{"member": "Li", "r²SCAN": -1.23, "PBEsol": -1.29, "RPBE": -1.25}, {"member": "Be", "note": "Its record lists a doubt.", "r²SCAN": -1.47, "PBEsol": -1.41, "RPBE": -1.4}, {"member": "B", "note": "The guest hardly rests at its start, as its path rises by under 0.05 eV, on the band or in the single points."}, {"member": "Na", "r²SCAN": -1.18, "PBEsol": -1.31, "RPBE": -1.26}, {"member": "Mg", "r²SCAN": -1.22, "PBEsol": -1.25, "RPBE": -1.21}, {"member": "Si", "note": "From both sites the guest relaxed to within 1 Å of one place, so it makes no hop between them."}, {"member": "P", "note": "Its record lists a doubt.", "r²SCAN": -1.73, "PBEsol": -1.9, "RPBE": -1.74}, {"member": "K", "r²SCAN": -1.91, "PBEsol": -2.15, "RPBE": -2.01}, {"member": "Ti", "r²SCAN": -0.01, "PBEsol": 0.01, "RPBE": -0.03}, {"member": "V", "r²SCAN": 0.09, "PBEsol": 0.28, "RPBE": 0.17}, {"member": "Cr"}, {"member": "Mn"}, {"member": "Fe"}, {"member": "Co"}, {"member": "Ni"}, {"member": "Cu", "r²SCAN": -1.16, "PBEsol": -1.15, "RPBE": -1.19}, {"member": "Zn", "note": "From both sites the guest relaxed to within 1 Å of one place, so it makes no hop between them."}, {"member": "Ga", "note": "From both sites the guest relaxed to within 1 Å of one place, so it makes no hop between them."}, {"member": "Ge", "note": "From both sites the guest relaxed to within 1 Å of one place, so it makes no hop between them."}, {"member": "Y", "r²SCAN": -0.92, "PBEsol": -0.95, "RPBE": -0.91}, {"member": "Nb", "r²SCAN": 0.66, "PBEsol": 0.66, "RPBE": 0.63}, {"member": "Mo", "r²SCAN": 0.95, "PBEsol": 0.94, "RPBE": 0.88}, {"member": "Ru", "r²SCAN": 0.45, "PBEsol": 0.5, "RPBE": 0.36}, {"member": "Rh", "r²SCAN": -0.25, "PBEsol": -0.23, "RPBE": -0.33}, {"member": "Pd", "note": "Its record lists a doubt.", "r²SCAN": -1.08, "PBEsol": -1.07, "RPBE": -1.12}, {"member": "Ag", "note": "Its record lists a doubt.", "r²SCAN": -1.65, "PBEsol": -1.66, "RPBE": -1.66}, {"member": "In", "r²SCAN": -1.86, "PBEsol": -1.89, "RPBE": -1.84}, {"member": "Sn", "r²SCAN": -1.75, "PBEsol": -1.8, "RPBE": -1.71}, {"member": "Sb", "r²SCAN": -1.5, "PBEsol": -1.58, "RPBE": -1.46}, {"member": "La", "r²SCAN": -2.01, "PBEsol": -2.17, "RPBE": -1.93}, {"member": "Hf", "r²SCAN": 0.19, "PBEsol": 0.17, "RPBE": 0.15}, {"member": "Ta", "r²SCAN": 0.87, "PBEsol": 0.84, "RPBE": 0.82}, {"member": "Re", "r²SCAN": 1.12, "PBEsol": 1.13, "RPBE": 1.01}, {"member": "Ir", "r²SCAN": -0.04, "PBEsol": 0.0, "RPBE": -0.14}, {"member": "Pt", "note": "Its record lists a doubt.", "r²SCAN": -0.81, "PBEsol": -0.86, "RPBE": -0.89}, {"member": "Au", "note": "From both sites the guest relaxed to within 1 Å of one place, so it makes no hop between them."}, {"member": "Bi", "r²SCAN": -1.48, "PBEsol": -1.58, "RPBE": -1.46}]}]}